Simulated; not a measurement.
{"formula": "C13H9ClN2O2S", "space_group": "P-1", "property": "Bader charges", "method": {"name": "r²SCAN+rVV10, with Bader's analysis of the density", "program": "our DFT code", "known_error": "In our tests on over 100 crystals, our DFT code's and VASP's mean charges of an element differed by 0.01 e in the median, and by about 0.3 e at most, in perchlorates, where our DFT code's match a calculation with all the electrons."}, "notes": ["Sites are numbered by element in the order of the structure's list, and are given only where an element's atoms differ by 0.05 e or more.", "A Bader charge is not an oxidation state: in a salt it's usually smaller, and in an alloy it also counts how the atoms share the space.", "Our own script averages the atoms' charges, and gives any maximum of the density on a bond between two like atoms of a non-metal or metalloid to those atoms.", "The remaining notes are on the crystal's structure and ground state.", "In a crystal of molecules, the gap in r²SCAN+rVV10 was typically 35 to 45% narrower than by G₀W₀ in our tests."], "values": {"mean_charges_e": {"C": 0.11, "H": 0.14, "O": -1.38, "N": -1.4, "S": 3.16, "Cl": -0.26}, "charges_of_unlike_sites_e": {"C1": 0.02, "C2": 0.01, "C3": 0.04, "C4": 0.36, "C5": -0.02, "C6": 0.0, "C7": 0.0, "C8": -0.23, "C9": -0.01, "C10": -0.02, "C11": 0.0, "C12": 1.24, "C13": -0.02, "H1": 0.08, "H2": 0.1, "H3": 0.13, "H4": 0.49, "H5": 0.11, "H6": 0.09, "H7": 0.08, "H8": 0.09, "H9": 0.12, "N1": -1.34, "N2": -1.46}, "mean_basin_volumes_Å3": {"C": 10.4, "H": 5.8, "O": 18.5, "N": 15.3, "S": 5.8, "Cl": 29.7}}, "structure": {"cell": {"a": 7.173, "b": 7.594, "c": 11.052, "alpha": 95.17, "beta": 99.03, "gamma": 96.93}, "sites": [["C", "2i", -0.0015, 0.371, 0.1503], ["C", "2i", 0.0417, 0.2133, 0.9581], ["C", "2i", 0.0725, 0.7419, 0.9566], ["C", "2i", 0.1914, 0.4427, 0.1729], ["C", "2i", 0.2324, 0.2863, 0.9824], ["C", "2i", 0.2562, 0.1312, 0.3894], ["C", "2i", 0.3091, 0.4006, 0.0883], ["C", "2i", 0.3362, 0.2172, 0.5045], ["C", "2i", 0.349, 0.7421, 0.5469], ["C", "2i", 0.3789, 0.1099, 0.3046], ["C", "2i", 0.4273, 0.8275, 0.6639], ["C", "2i", 0.4323, 0.6282, 0.3347], ["C", "2i", 0.4705, 0.7192, 0.4623], ["H", "2i", 0.0157, 0.8747, 0.1253], ["H", "2i", 0.094, 0.5952, 0.785], ["H", "2i", 0.1055, 0.0816, 0.3659], ["H", "2i", 0.1517, 0.5721, 0.336], ["H", "2i", 0.1981, 0.6935, 0.5245], ["H", "2i", 0.323, 0.2541, 0.9162], ["H", "2i", 0.3232, 0.0452, 0.2123], ["H", "2i", 0.3358, 0.8465, 0.7316], ["H", "2i", 0.4579, 0.4548, 0.1055], ["O", "2i", 0.0923, 0.3953, 0.6043], ["O", "2i", 0.1554, 0.115, 0.685], ["N", "2i", 0.2553, 0.5527, 0.2848], ["N", "2i", 0.4197, 0.3752, 0.722], ["S", "2i", 0.2279, 0.2714, 0.6329], ["Cl", "2i", 0.3127, 0.8287, 0.9852]], "relaxed_in": "r²SCAN+rVV10", "starting_structure": "a measured one from the Crystallography Open Database"}, "ground_state": {"method": "r²SCAN+rVV10", "program": "our DFT code", "energy_above_hull_meV_per_atom": 291, "magnetic_order": "none"}, "notes_on_the_results": {"notes": ["The remaining notes are on the crystal's structure and ground state.", "Its volume ends 6% smaller than in the measured structure from which it began. The calculation leaves out thermal and zero-point expansion."]}, "run_times": {"this_property": ["Our DFT code, r²SCAN+rVV10 single point with Bader charges (56 atoms, 72 k-points): 37 s on 16 vCPUs (AMD EPYC)."]}}